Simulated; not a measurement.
{"material": "β-Al₀.₂₅In₀.₅Ga₁.₂₅O₃/β-Al₀.₂₅In₀.₂₅Ga₁.₅O₃ on β-Al₀.₂₅In₀.₅Ga₁.₂₅O₃(010)", "family": "junctions of β-Ga₂O₃'s alloys", "design": {"substrate": "beta-Al0.25In0.5Ga1.25O3", "face": "010", "first": "beta-Al0.25In0.5Ga1.25O3", "second": "beta-Al0.25In0.25Ga1.5O3"}, "junction": "β-Al₀.₂₅In₀.₅Ga₁.₂₅O₃/β-Al₀.₂₅In₀.₂₅Ga₁.₅O₃ on β-Al₀.₂₅In₀.₅Ga₁.₂₅O₃(010)", "structure": "β-gallia", "substrate": "β-Al₀.₂₅In₀.₅Ga₁.₂₅O₃", "face": "(010)", "method": {"program": "dft", "version": "0.2.0 for most permittivities and relaxations of superlattices", "settings": "PAW at 520 eV. Each layer is relaxed in r²SCAN as a strained bulk crystal. Its band edges are those of a dielectric-dependent hybrid, which is PBE0 with its share of exact exchange set once to the inverse of the layer's electronic permittivity in r²SCAN. r²SCAN adds the shifts from a finer k-mesh and from spin–orbit coupling. The potentials at the atoms of an r²SCAN superlattice line up the two layers, whose middles are held while the interfaces relax, and the barriers are the mean of its two interfaces'."}, "check_against_measurements": {"summary": "The barrier for electrons was compared with 10 measured junctions of β-(Al,Ga)₂O₃ on β-Ga₂O₃ (Bhuiyan et al., 2020, 2021 and 2023; Wakabayashi et al., 2018), each a valence offset from photoemission plus measured gaps, with up to 52% Al, which was rounded to eighths. Its mean error was 0.07 eV in a value and 0.12 eV in a change between two junctions, but nine of the ten come from one laboratory and are uncertain by 0.15 to 0.2 eV, and four are on (100), which isn't offered here since its calculated value depends by up to 0.2 eV on where the alloy's cell is cut. The barrier for holes, on which the type of alignment rests, failed its check, and the face's effect, alloys with In or more Al, other substrates and the gaps are unchecked.", "properties": {"barrier for electrons": {"bar": "met", "least_change_taken_as_resolved": "0.2 eV"}}, "failed": {"barrier for holes": "an error in a change of 0.133 eV, against a bar of 0.06 and 0.125 for predicting no change"}}, "warnings": "An alloy is one small ordered cell, the interfaces are undoped, and the atoms don't vibrate. Whether a layer could be grown, or would relax its strain, separate or take another structure, is untested.", "definitions": "The barrier for electrons is the second layer's conduction edge less the first's, and that for holes is the first's valence edge less the second's. Of the four methods, the last is the result, and the only one that the check against measurements speaks of. The substrate only sets the lattice in the plane. Strain is positive under tension, against a lattice that in an alloy is interpolated linearly between calculated ones.", "barriers_from_the_first_layer_into_the_second_eV": {"r²SCAN": {"electrons": 0.17, "holes": 0.065}, "HSE06": {"electrons": 0.183, "holes": 0.075}, "dielectric-dependent hybrid": {"electrons": 0.186, "holes": 0.077}, "that hybrid with spin–orbit coupling": {"electrons": 0.186, "holes": 0.077}}, "calculated_alignment": "between straddling and staggered, as one barrier is under 0.1 eV", "layers": [{"material": "β-Al₀.₂₅In₀.₅Ga₁.₂₅O₃", "is_an_ordered_model_of_an_alloy": true, "strains_along_the_cell_vectors_in_the_plane_percent": [0.0, 0.0], "principal_strains_in_the_plane_percent": [0.0, 0.0], "strain_along_the_growth_percent": 0.04, "mean_bonds_A": {"In–O": 2.146, "Al–O": 1.976, "Ga–O": 2.026, "Ga–O in tetrahedra": 1.85}, "electronic_permittivity_r2scan": 3.74, "share_of_exact_exchange": 0.268, "orbitals_of_the_edges_r2scan": {"valence": {"O 2p": 0.985, "Ga 3d": 0.01}, "conduction": {"O 2s": 0.289, "O 2p": 0.053, "In 5s": 0.212, "In 5p": 0.006, "Al 3s": 0.041, "Ga 4s": 0.389, "Ga 4p": 0.01}}, "gap_eV": {"r²SCAN": 2.561, "HSE06": 3.65, "dielectric-dependent hybrid": 4.542, "that hybrid with spin–orbit coupling": 4.544}, "structure_before_relaxing_A": {"symbols": ["O", "O", "O", "O", "O", "O", "O", "O", "O", "O", "O", "O", "In", "In", "Al", "Ga", "Ga", "Ga", "Ga", "Ga"], "cell": [[5.89, 0.0, 0.0], [-2.797629, 12.246515, 0.0], [0.0, 0.0, 3.117]], "positions": [[0.186291, 2.020675, 0.0], [2.83208, 2.118647, 0.0], [0.126106, 6.074271, 0.0], [2.966265, 6.172243, 0.0], [0.260291, 10.127868, 0.0], [2.90608, 10.22584, 0.0], [4.365079, 0.048986, 1.5585], [1.659105, 4.00461, 1.5585], [4.304894, 4.102582, 1.5585], [-1.212523, 8.143932, 1.5585], [1.433266, 8.241904, 1.5585], [-1.272708, 12.197528, 1.5585], [3.089346, 4.163815, 0.0], [0.003025, 8.0827, 0.0], [1.401839, 1.959442, 1.5585], [1.690532, 10.287072, 1.5585], [4.430763, 1.102186, 0.0], [-1.338392, 11.144328, 0.0], [0.060422, 5.021071, 1.5585], [3.031949, 7.225444, 1.5585]]}, "structure_after_relaxing_A": {"symbols": ["O", "O", "O", "O", "O", "O", "O", "O", "O", "O", "O", "O", "In", "In", "Al", "Ga", "Ga", "Ga", "Ga", "Ga"], "cell": [[5.89, 0.0, 0.0], [-2.797629, 12.246515, 0.0], [0.0, 0.0, 3.118281]], "positions": [[0.222554, 1.865624, 0.0], [2.74783, 1.955295, 0.0], [0.143786, 5.927809, 0.0], [2.940529, 6.276288, 0.0], [0.312758, 10.292997, 0.0], [2.94076, 10.384561, 0.0], [4.38672, 0.103459, 1.559141], [1.512408, 3.790948, 1.559141], [4.3818, 4.0089, 1.559141], [-1.303965, 8.187163, 1.559141], [1.555151, 8.38799, 1.559141], [-1.289219, 12.237508, 1.559141], [3.003253, 4.121975, 0.0], [0.067215, 8.108132, 0.0], [1.352322, 1.832465, 1.559141], [1.752285, 10.439205, 1.559141], [4.425191, 1.093749, 0.0], [-1.305986, 11.246232, 0.0], [0.044486, 4.929905, 1.559141], [3.033834, 7.274939, 1.559141]]}}, {"material": "β-Al₀.₂₅In₀.₂₅Ga₁.₅O₃", "is_an_ordered_model_of_an_alloy": true, "strains_along_the_cell_vectors_in_the_plane_percent": [0.89, 1.47], "principal_strains_in_the_plane_percent": [0.75, 1.81], "strain_along_the_growth_percent": -0.89, "mean_bonds_A": {"In–O": 2.151, "Ga–O": 2.02, "Al–O": 1.96, "Ga–O in tetrahedra": 1.854}, "electronic_permittivity_r2scan": 3.73, "share_of_exact_exchange": 0.268, "orbitals_of_the_edges_r2scan": {"valence": {"O 2p": 0.981, "Ga 4p": 0.008, "Ga 3d": 0.005}, "conduction": {"O 2s": 0.297, "O 2p": 0.036, "In 5s": 0.124, "Ga 4s": 0.486, "Ga 4p": 0.017, "Al 3s": 0.038}}, "gap_eV": {"r²SCAN": 2.796, "HSE06": 3.908, "dielectric-dependent hybrid": 4.805, "that hybrid with spin–orbit coupling": 4.806}, "structure_before_relaxing_A": {"symbols": ["O", "O", "O", "O", "O", "O", "O", "O", "O", "O", "O", "O", "In", "Ga", "Ga", "Al", "Ga", "Ga", "Ga", "Ga"], "cell": [[5.89, 0.0, 0.0], [-2.797629, 12.246515, 0.0], [0.0, 0.0, 3.046661]], "positions": [[0.186291, 2.020675, 0.0], [2.83208, 2.118647, 0.0], [0.126106, 6.074271, 0.0], [2.966265, 6.172243, 0.0], [0.260291, 10.127868, 0.0], [2.90608, 10.22584, 0.0], [4.365079, 0.048986, 1.523331], [1.659105, 4.00461, 1.523331], [4.304894, 4.102582, 1.523331], [-1.212523, 8.143932, 1.523331], [1.433266, 8.241904, 1.523331], [-1.272708, 12.197528, 1.523331], [3.089346, 4.163815, 0.0], [0.003025, 8.0827, 0.0], [1.401839, 1.959442, 1.523331], [1.690532, 10.287072, 1.523331], [4.430763, 1.102186, 0.0], [-1.338392, 11.144328, 0.0], [0.060422, 5.021071, 1.523331], [3.031949, 7.225444, 1.523331]]}, "structure_after_relaxing_A": {"symbols": ["O", "O", "O", "O", "O", "O", "O", "O", "O", "O", "O", "O", "In", "Ga", "Ga", "Al", "Ga", "Ga", "Ga", "Ga"], "cell": [[5.89, 0.0, 0.0], [-2.797629, 12.246515, 0.0], [0.0, 0.0, 3.042774]], "positions": [[0.128535, 1.834811, -0.0], [2.777742, 1.969977, -0.0], [0.203986, 6.175763, 0.0], [3.021945, 6.364369, 0.0], [0.286565, 10.151195, 0.0], [2.834984, 10.265691, -0.0], [4.33588, -0.073909, 1.521387], [1.533258, 3.927225, 1.521387], [4.47039, 4.139633, 1.521387], [-1.146992, 8.208381, 1.521387], [1.480578, 8.379575, 1.521387], [-1.314901, 12.105045, 1.521387], [3.057406, 4.190907, -0.0], [0.073793, 8.14703, 0.0], [1.337, 1.808868, 1.521387], [1.661191, 10.310662, 1.521387], [4.376902, 0.966649, -0.0], [-1.377468, 11.067285, -0.0], [0.098904, 5.128169, 1.521387], [3.084014, 7.39782, 1.521387]]}}], "superlattice": {"thicknesses_A": {"β-Al₀.₂₅In₀.₂₅Ga₁.₅O₃": 10.6, "β-Al₀.₂₅In₀.₅Ga₁.₂₅O₃": 10.9}, "atoms_held": [2, 5, 9, 12, 16, 19, 22, 25, 29, 32, 36, 39, 44, 47, 50, 53, 58, 61, 64, 67, 71, 74, 78, 81, 85, 88, 93, 96, 100, 103, 107, 110, 113, 116, 121, 124, 127, 130, 135, 138], "structure_before_relaxing_A": {"symbols": ["O", "O", "O", "O", "O", "O", "O", "O", "O", "O", "O", "O", "O", "O", "O", "O", "O", "O", "O", "O", "O", "O", "O", "O", "O", "O", "O", "O", "O", "O", "O", "O", "O", "O", "O", "O", "O", "O", "O", "O", "O", "O", "In", "In", "In", "In", "Ga", "Ga", "Ga", "Ga", "Ga", "Ga", "Al", "Al", "Al", "Al", "Ga", "Ga", "Ga", "Ga", "Ga", "Ga", "Ga", "Ga", "Ga", "Ga", "Ga", "Ga", "Ga", "Ga", "O", "O", "O", "O", "O", "O", "O", "O", "O", "O", "O", "O", "O", "O", "O", "O", "O", "O", "O", "O", "O", "O", "O", "O", "O", "O", "O", "O", "O", "O", "O", "O", "O", "O", "O", "O", "O", "O", "O", "O", "O", "O", "In", "In", "In", "In", "In", "In", "In", "Al", "Al", "Al", "Al", "Ga", "Ga", "Ga", "Ga", "Ga", "Ga", "Ga", "Ga", "Ga", "Ga", "Ga", "Ga", "Ga", "Ga", "Ga", "Ga", "Ga"], "cell": [[5.89, 0.0, 0.0], [-2.797629, 12.246515, 0.0], [0.0, 0.0, 21.563693]], "positions": [[0.128535, 1.834811, 0.0], [0.128535, 1.834811, 3.042774], [0.128535, 1.834811, 6.085548], [0.128535, 1.834811, 9.128322], [2.777742, 1.969977, 3.042774], [2.777742, 1.969977, 6.085548], [2.777742, 1.969977, 9.128322], [0.203986, 6.175763, 0.0], [0.203986, 6.175763, 3.042774], [0.203986, 6.175763, 6.085548], [0.203986, 6.175763, 9.128322], [3.021945, 6.364369, 3.042774], [3.021945, 6.364369, 6.085548], [3.021945, 6.364369, 9.128322], [0.286565, 10.151195, 0.0], [0.286565, 10.151195, 3.042774], [0.286565, 10.151195, 6.085548], [0.286565, 10.151195, 9.128322], [2.834984, 10.265691, 3.042774], [2.834984, 10.265691, 6.085548], [2.834984, 10.265691, 9.128322], [1.538251, 12.172606, 1.521387], [1.538251, 12.172606, 4.564161], [1.538251, 12.172606, 7.606935], [1.533258, 3.927225, 1.521387], [1.533258, 3.927225, 4.564161], [1.533258, 3.927225, 7.606935], [1.533258, 3.927225, 10.649709], [4.47039, 4.139633, 1.521387], [4.47039, 4.139633, 4.564161], [4.47039, 4.139633, 7.606935], [-1.146992, 8.208381, 1.521387], [-1.146992, 8.208381, 4.564161], [-1.146992, 8.208381, 7.606935], [-1.146992, 8.208381, 10.649709], [1.480578, 8.379575, 1.521387], [1.480578, 8.379575, 4.564161], [1.480578, 8.379575, 7.606935], [-1.314901, 12.105045, 1.521387], [-1.314901, 12.105045, 4.564161], [-1.314901, 12.105045, 7.606935], [-1.314901, 12.105045, 10.649709], [3.057406, 4.190907, 0.0], [3.057406, 4.190907, 3.042774], [3.057406, 4.190907, 6.085548], [3.057406, 4.190907, 9.128322], [0.073793, 8.14703, 3.042774], [0.073793, 8.14703, 6.085548], [0.073793, 8.14703, 9.128322], [1.337, 1.808868, 1.521387], [1.337, 1.808868, 4.564161], [1.337, 1.808868, 7.606935], [1.661191, 10.310662, 1.521387], [1.661191, 10.310662, 4.564161], [1.661191, 10.310662, 7.606935], [1.661191, 10.310662, 10.649709], [4.376902, 0.966649, 0.0], [4.376902, 0.966649, 3.042774], [4.376902, 0.966649, 6.085548], [4.376902, 0.966649, 9.128322], [-1.377468, 11.067285, 3.042774], [-1.377468, 11.067285, 6.085548], [-1.377468, 11.067285, 9.128322], [0.098904, 5.128169, 1.521387], [0.098904, 5.128169, 4.564161], [0.098904, 5.128169, 7.606935], [3.084014, 7.39782, 1.521387], [3.084014, 7.39782, 4.564161], [3.084014, 7.39782, 7.606935], [3.084014, 7.39782, 10.649709], [0.222554, 1.865624, 12.208849], [0.222554, 1.865624, 15.32713], [0.222554, 1.865624, 18.445411], [2.74783, 1.955295, 12.208849], [2.74783, 1.955295, 15.32713], [2.74783, 1.955295, 18.445411], [2.74783, 1.955295, -0.0], [0.143786, 5.927809, 12.208849], [0.143786, 5.927809, 15.32713], [0.143786, 5.927809, 18.445411], [2.940529, 6.276288, 12.208849], [2.940529, 6.276288, 15.32713], [2.940529, 6.276288, 18.445411], [2.940529, 6.276288, -0.0], [0.312758, 10.292997, 12.208849], [0.312758, 10.292997, 15.32713], [0.312758, 10.292997, 18.445411], [2.94076, 10.384561, 12.208849], [2.94076, 10.384561, 15.32713], [2.94076, 10.384561, 18.445411], [2.94076, 10.384561, -0.0], [4.38672, 0.103459, 10.649709], [4.38672, 0.103459, 13.76799], [4.38672, 0.103459, 16.886271], [4.38672, 0.103459, 20.004552], [1.512408, 3.790948, 13.76799], [1.512408, 3.790948, 16.886271], [1.512408, 3.790948, 20.004552], [4.3818, 4.0089, 10.649709], [4.3818, 4.0089, 13.76799], [4.3818, 4.0089, 16.886271], [4.3818, 4.0089, 20.004552], [-1.303965, 8.187163, 13.76799], [-1.303965, 8.187163, 16.886271], [-1.303965, 8.187163, 20.004552], [1.555151, 8.38799, 10.649709], [1.555151, 8.38799, 13.76799], [1.555151, 8.38799, 16.886271], [1.555151, 8.38799, 20.004552], [-1.289219, 12.237508, 13.76799], [-1.289219, 12.237508, 16.886271], [-1.289219, 12.237508, 20.004552], [3.003253, 4.121975, 12.208849], [3.003253, 4.121975, 15.32713], [3.003253, 4.121975, 18.445411], [0.067215, 8.108132, 12.208849], [0.067215, 8.108132, 15.32713], [0.067215, 8.108132, 18.445411], [0.067215, 8.108132, -0.0], [1.352322, 1.832465, 10.649709], [1.352322, 1.832465, 13.76799], [1.352322, 1.832465, 16.886271], [1.352322, 1.832465, 20.004552], [1.752285, 10.439205, 13.76799], [1.752285, 10.439205, 16.886271], [1.752285, 10.439205, 20.004552], [4.425191, 1.093749, 12.208849], [4.425191, 1.093749, 15.32713], [4.425191, 1.093749, 18.445411], [-1.305986, 11.246232, 12.208849], [-1.305986, 11.246232, 15.32713], [-1.305986, 11.246232, 18.445411], [-1.305986, 11.246232, -0.0], [0.044486, 4.929905, 10.649709], [0.044486, 4.929905, 13.76799], [0.044486, 4.929905, 16.886271], [0.044486, 4.929905, 20.004552], [3.033834, 7.274939, 13.76799], [3.033834, 7.274939, 16.886271], [3.033834, 7.274939, 20.004552]]}, "structure_after_relaxing_A": {"symbols": ["O", "O", "O", "O", "O", "O", "O", "O", "O", "O", "O", "O", "O", "O", "O", "O", "O", "O", "O", "O", "O", "O", "O", "O", "O", "O", "O", "O", "O", "O", "O", "O", "O", "O", "O", "O", "O", "O", "O", "O", "O", "O", "In", "In", "In", "In", "Ga", "Ga", "Ga", "Ga", "Ga", "Ga", "Al", "Al", "Al", "Al", "Ga", "Ga", "Ga", "Ga", "Ga", "Ga", "Ga", "Ga", "Ga", "Ga", "Ga", "Ga", "Ga", "Ga", "O", "O", "O", "O", "O", "O", "O", "O", "O", "O", "O", "O", "O", "O", "O", "O", "O", "O", "O", "O", "O", "O", "O", "O", "O", "O", "O", "O", "O", "O", "O", "O", "O", "O", "O", "O", "O", "O", "O", "O", "O", "O", "In", "In", "In", "In", "In", "In", "In", "Al", "Al", "Al", "Al", "Ga", "Ga", "Ga", "Ga", "Ga", "Ga", "Ga", "Ga", "Ga", "Ga", "Ga", "Ga", "Ga", "Ga", "Ga", "Ga", "Ga"], "cell": [[5.89, 0.0, 0.0], [-2.797629, 12.246515, 0.0], [0.0, 0.0, 21.563693]], "positions": [[0.179905, 1.85118, -0.092468], [0.13145, 1.855664, 3.036805], [0.128535, 1.834811, 6.085548], [0.1697, 1.840482, 9.201491], [2.778607, 1.96597, 3.054071], [2.777742, 1.969977, 6.085548], [2.768601, 1.958752, 9.178957], [0.175102, 5.967634, -0.063981], [0.184711, 6.145613, 3.012105], [0.203986, 6.175763, 6.085548], [0.193, 6.13618, 9.171574], [2.987619, 6.316336, 3.07445], [3.021945, 6.364369, 6.085548], [2.987497, 6.311659, 9.111739], [0.321591, 10.272205, 0.033106], [0.292785, 10.171812, 3.048635], [0.286565, 10.151195, 6.085548], [0.289383, 10.182626, 9.127745], [2.835577, 10.311138, 3.052074], [2.834984, 10.265691, 6.085548], [2.844958, 10.33377, 9.132089], [1.569154, 12.235914, 1.501469], [1.538251, 12.172606, 4.564161], [1.546706, 12.201988, 7.623557], [1.531004, 3.881203, 1.517007], [1.533258, 3.927225, 4.564161], [1.527018, 3.918778, 7.607646], [1.514833, 3.825701, 10.666228], [4.434871, 4.068618, 1.499518], [4.47039, 4.139633, 4.564161], [4.469026, 4.130809, 7.614542], [-1.226489, 8.213102, 1.670429], [-1.146992, 8.208381, 4.564161], [-1.145747, 8.186921, 7.590418], [-1.218535, 8.204415, 10.510895], [1.521271, 8.40608, 1.610482], [1.480578, 8.379575, 4.564161], [1.486342, 8.384369, 7.615261], [-1.299517, 12.148912, 1.528872], [-1.314901, 12.105045, 4.564161], [-1.310895, 12.118297, 7.602544], [-1.297449, 12.202331, 10.657667], [3.020006, 4.153576, -0.026025], [3.053889, 4.155846, 3.047643], [3.057406, 4.190907, 6.085548], [3.044111, 4.149686, 9.133487], [0.081005, 8.152852, 3.082479], [0.073793, 8.14703, 6.085548], [0.080702, 8.159283, 9.089486], [1.325996, 1.820094, 1.491189], [1.337, 1.808868, 4.564161], [1.326913, 1.809975, 7.627085], [1.688662, 10.374291, 1.532995], [1.661191, 10.310662, 4.564161], [1.670002, 10.340089, 7.620062], [1.694993, 10.380784, 10.655516], [4.40287, 1.035452, -0.027529], [4.383693, 0.981826, 3.05009], [4.376902, 0.966649, 6.085548], [4.400109, 1.002677, 9.150919], [-1.368351, 11.084448, 3.035523], [-1.377468, 11.067285, 6.085548], [-1.361372, 11.123203, 9.15389], [0.071504, 5.036307, 1.525955], [0.098904, 5.128169, 4.564161], [0.095166, 5.126965, 7.617046], [3.057847, 7.352179, 1.563411], [3.084014, 7.39782, 4.564161], [3.082812, 7.381464, 7.612755], [3.059775, 7.352367, 10.624287], [0.210671, 1.838888, 12.221781], [0.222554, 1.865624, 15.32713], [0.222067, 1.859066, 18.434294], [2.750624, 1.953383, 12.199051], [2.74783, 1.955295, 15.32713], [2.74635, 1.947598, 18.444027], [2.761958, 1.958809, -0.069742], [0.182108, 5.9566, 12.246026], [0.143786, 5.927809, 15.32713], [0.153502, 5.937981, 18.429281], [2.983589, 6.335251, 12.182384], [2.940529, 6.276288, 15.32713], [2.954349, 6.286429, 18.452094], [2.988662, 6.333499, 0.010966], [0.316973, 10.277997, 12.155722], [0.312758, 10.292997, 15.32713], [0.316406, 10.284426, 18.432661], [2.906864, 10.342633, 12.151799], [2.94076, 10.384561, 15.32713], [2.946232, 10.364132, 18.438764], [2.901307, 10.326474, 0.039986], [4.364276, -0.014109, 10.685068], [4.382249, 0.083507, 13.77451], [4.38672, 0.103459, 16.886271], [4.378578, 0.058959, 19.977597], [1.515884, 3.78628, 13.763263], [1.512408, 3.790948, 16.886271], [1.519781, 3.795148, 19.988798], [4.422684, 4.079912, 10.682612], [4.379549, 4.019263, 13.769085], [4.3818, 4.0089, 16.886271], [4.387423, 4.027335, 19.980379], [-1.295461, 8.209497, 13.747998], [-1.303965, 8.187163, 16.886271], [-1.303833, 8.236865, 20.018121], [1.526019, 8.415132, 10.575307], [1.549762, 8.391683, 13.758021], [1.555151, 8.38799, 16.886271], [1.54775, 8.38748, 20.005097], [-1.296185, 12.217543, 13.755588], [-1.289219, 12.237508, 16.886271], [-1.297644, 12.203932, 19.998994], [3.009014, 4.152765, 12.209032], [3.003253, 4.121975, 15.32713], [3.001512, 4.127529, 18.43759], [0.064703, 8.105435, 12.164034], [0.067215, 8.108132, 15.32713], [0.063191, 8.108419, 18.448887], [0.061909, 8.106033, 0.027578], [1.360116, 1.81669, 10.695651], [1.348058, 1.822085, 13.767026], [1.352322, 1.832465, 16.886271], [1.36503, 1.816359, 19.970266], [1.756941, 10.419491, 13.757], [1.752285, 10.439205, 16.886271], [1.759529, 10.404501, 20.001821], [4.414464, 1.050216, 12.20384], [4.425191, 1.093749, 15.32713], [4.425726, 1.085222, 18.442886], [-1.32961, 11.202343, 12.206672], [-1.305986, 11.246232, 15.32713], [-1.303095, 11.227766, 18.431944], [-1.333324, 11.174461, -0.029357], [0.078059, 5.017489, 10.656631], [0.048595, 4.928328, 13.773844], [0.044486, 4.929905, 16.886271], [0.055567, 4.931153, 19.978862], [3.040295, 7.291146, 13.767058], [3.033834, 7.274939, 16.886271], [3.043931, 7.299662, 20.001982]]}}, "run_times": ["r²SCAN relaxation of a strained layer in the DFT code, 2 runs (20 atoms): 37 to 47 s each on 16 vCPUs (AMD EPYC).", "r²SCAN bands and permittivity of a strained layer in the DFT code, 2 runs (20 atoms): 114 to 272 s each on 16 vCPUs (AMD EPYC, Intel Xeon).", "r²SCAN, HSE06, dielectric-dependent hybrid and spin–orbit levels of a strained layer in the DFT code, 2 runs (20 atoms): 87 to 134 s each on 16 vCPUs (AMD EPYC).", "r²SCAN relaxation of the superlattice (140 atoms): 112 s on 16 vCPUs (AMD EPYC)."]}